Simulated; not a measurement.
{"formula": "Ti2FeSb", "space_group": "P2_1/m", "property": "plasma frequency and Fermi velocity", "method": {"name": "r²SCAN", "program": "The DFT code and BoltzTraP2 26.3.1", "known_error": "In our tests on 28 metals, its plasma frequencies missed the measured ones by 13% in the median and were mostly too high, most of all in the magnets Fe and FeSn, at 1.7 and 2.6 times the measured."}, "notes": ["BoltzTraP2 interpolated the bands from 3266 irreducible k-points. The sums over the Fermi surface are at 300 K, without spin–orbit coupling. The plasma frequency is Drude's, unscreened. All electrons are taken to have one mean free path λ, which isn't calculated. Correlations that make electrons heavier are left out.", "These are the figures of the magnetic order that is given, and can change much with that order.", "The remaining notes are on the crystal's structure and ground state.", "r²SCAN puts the magnetic metals Cr, Fe and Co too low in energy beside many of their compounds, so one that has been made can seem unstable, most of all where that element is among its competing phases.", "r²SCAN can give a metal moments that are too large, or that the real one lacks, and can choose the wrong order."], "caution": "The crystal's structure or ground state is in some doubt; see the notes after the results.", "structure": {"cell": {"a": 5.563, "b": 4.338, "c": 6.477, "beta": 122.09}, "sites": [["Ti", "2e", 0.2137, 0.25, 0.3777], ["Ti", "2e", 0.7467, 0.25, 0.9002], ["Fe", "2e", 0.1349, 0.25, 0.8261], ["Sb", "2e", 0.6606, 0.25, 0.3011]], "relaxed_in": "r²SCAN", "starting_structure": "a guess, made by putting other elements into a structure that a learned potential had relaxed, and scaling its cell"}, "values": {"plasma_frequency_eV": 2.08, "rms_fermi_velocity_1e5_m_per_s": 2.33, "resistivity_times_mean_free_path_1e-16_ohm_m2": 28.7, "lowest_plasma_frequency_eV": 1.81, "highest_plasma_frequency_eV": 2.29, "resistivity_times_mean_free_path_along_best_axis_1e-16_ohm_m2": 25.8, "resistivity_times_mean_free_path_along_worst_axis_1e-16_ohm_m2": 35.1}, "ground_state": {"method": "r²SCAN", "program": "dft", "energy_above_hull_meV_per_atom": 137, "magnetic_order": "antiferromagnetic"}, "notes_on_the_results": {"notes": ["The plasma frequency is 2.29 eV at 12° from the normal to the ab plane, 2.12 at 12° from a and 1.81 along b, with a root mean square of 2.08. On their own k-mesh, these sums have 0.51 states per eV and atom at the Fermi level.", "The resistivity times λ is 25.8 × 10⁻¹⁶ Ω m² at 18° from the normal to the bc plane, 26.9 at 18° from c and 35.1 along b, with a harmonic mean of 28.7.", "The remaining notes are on the crystal's structure and ground state.", "The crystal's relaxation moved far from the starting structure.", "In its magnetic order, a distortion strains the crystal by up to 0.3% and shifts atoms by up to 0.03 Å, which is averaged out in the structure that is given."]}, "run_times": {"this_property": ["r²SCAN single point with band energies, 14 runs (16 atoms, 378 k-points, spin-polarised): from 62 s (bands at 148 k-points) to 2.1 min (bands at 320 k-points) on 16 vCPUs (AMD EPYC), summing to 25 min.", "BoltzTraP2, band interpolation and Boltzmann transport, 3 runs (16 atoms, 16 bands): from 5 s (148 irreducible k-points) to 11 s (1,123 irreducible k-points) on 4 vCPUs (AMD EPYC), summing to 22 s.", "BoltzTraP2, band interpolation and Boltzmann transport (16 atoms, 16 bands, 3,266 irreducible k-points): 1.9 min on 32 vCPUs (AMD EPYC).", "Together these used 7.6 vCPU-hours."]}}